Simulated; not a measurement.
{"film": "amorphous Ga–Zn oxide (Ga:Zn = 5:1)", "defect": "one H in an oxygen vacancy", "method": "Plane-wave PAW DFT in VASP 6.6.1, with the potentials In_d, Ga_d_GW, Zn, O and H, at 450 eV, in a periodic amorphous cell of about 72 metal atoms, made self-consistent at the one k-point (¼, ¼, ¼). Each run begins with a rough one in PBEsol, which in a charged cell gives a BRMIX warning, as it starts from neutral atoms. Every run is a single point at a structure that r²SCAN relaxed in our DFT code, in a cell that a learned potential had quenched. A defect's structure is a minimum from a search about one site. It needn't be the lowest there, nor its charge the stable one. The cell has one defect for about 100 O, and a uniform background cancels any charge. Its O are matched to the perfect film's by the least movement, which also names any vacant site, and a distance from the defect is from the nearest of that site and its H. r²SCAN and LAK are meta-GGAs, and HSE06 is a screened hybrid. A shift is a core electron's binding energy, as XPS sees it, less its element's mean in the perfect cell. An initial-state shift has no hole, and is that of the depth of r²SCAN's 1s level, for the metals too. A shift with the hole comes from the cost in total energy of taking an electron from one atom's O 1s, In 3d, Ga 2p or Zn 2p shell and out of the cell, while the valence electrons relax, without spin, and the atoms and the other core electrons are held. That cost less the 1s level's depth is set against its mean over eight O, or two atoms of that metal, drawn at random from the perfect cell, and the difference is added to the initial-state shift. A defect's cell is aligned with the perfect one on the levels of the half of the atoms that lie furthest from the defect. The atoms described are any hydroxyl's O, the nearest metal to any H on metal and, where electrons are trapped, the nearby metal or pair of metals whose spheres gain most s electrons in r²SCAN. Beside an H, those must also match the metals that hold the electrons in our DFT code. If that leaves no O or no metal, the most changed one is added, which is that within 4 Å whose 1s level the defect moves most, up or down. In, Ga and Zn count as bonded to O within 2.65, 2.35 and 2.5 Å, and to H within 2.45, 2.2 and 2.25, and H to O within 1.3.", "film's_making": "The film is modelled by 8 cubic, periodic and stoichiometric cells of 174 atoms, with no surface and no hydrogen of their own. A learned potential cooled each from a melt, at 10 K/ps from 1,900 to 700 K, at no pressure. r²SCAN relaxed the cells to zero pressure, though a cube keeps a shear stress of about 1 GPa, and aged them: it put a vacancy (neutral, and +2) or a proton at each O, or a hydride beside each metal atom, relaxed, undid that and relaxed again, and kept any form that was over 0.04 eV lower with no O–O or metal–metal bond. A wider search can still find lower ones. A sputtered or ALD film isn't made so, and its structure may differ.", "known_errors": "An initial-state shift can have the wrong sign beside a defect: in our first 450 or so defects, r²SCAN's hole added 0.4 to 1.0 eV at a hydroxyl, and took 0.3 to 1.0 eV from a metal with trapped electrons, 0.2 ± 0.1 from a hydride's metal and 0.1 ± 0.2 from an O beside a vacancy. Beside a charged defect that was alone, with no free carriers, the shifts would be roughly 0.2 eV higher for each positive charge and lower for each negative one, which can be 100% of them, and that isn't added. The few drawn atoms leave the zero of the shifts with a hole unsure by about 0.04 eV, or 8% of a shift of 0.5 eV. In five defects' cells, a cutoff of 600 eV or four k-points moved r²SCAN's shifts by at most 0.01 eV, or 2% of their mean size. Between gases, such shifts were within about 5% of those of PySCF with all electrons, though each metal had only two or three gases. No larger cell was tried, and no second code has repeated a film.", "lab_check": "Against hydroxyls' measured O 1s shifts in eight crystalline hydroxides and oxyhydroxides, r²SCAN's were 14% (0.16 eV) off on average, mostly too small, which passes our bar of 25%. LAK's and HSE06's were 12% off. In amorphous InGaZnO₄, ZnGa₂O₄ and ZnAl₂O₄, seven separations of O 1s from a metal's line, less the same in that metal's own oxide, were 92% (0.23 eV) off in r²SCAN, which misses that bar, though the sources themselves scatter by 0.1 to 0.3 eV. The shifts of metal–metal bonds in GaSe and InSe had the right sign and were 33% too small, but are too few for a test. No shift at a vacancy or a hydride was checked.", "series": "XPS shifts: single H atoms in oxygen vacancies in amorphous Ga–Zn oxide (Ga:Zn = 5:1)", "cell": {"name": "cell 8, site 132", "atoms_with_no_defect": "Ga60 Zn12 O102", "side_Å": 12.8, "film's_density_g/cm³": 5.2}, "charge": "−1", "hydrogen_is": "H on metal", "metals_about_the_vacant_site_in_the_perfect_film": "Ga3", "atoms_within_4_Å_of_the_defect_or_described_below,_by_their_numbers_in_this_cell,_xyz_in_Å": "the vacant site: -2.11 -1.01 -0.70; H 173: 0.00 0.00 0.00; Ga 39: -3.10 -0.18 -1.44; Ga 50: -0.12 -1.50 -0.80; Ga 59: -2.66 -1.95 0.63; Zn 70: 0.18 -0.33 1.68; O 164: -0.74 -2.17 0.86; O 155: 0.23 2.49 0.23; O 166: 0.53 -0.56 -2.41; O 104: -0.78 -2.80 -2.15; O 119: 2.69 0.41 -0.43; O 130: -2.47 1.57 -1.64; O 131: 1.64 -2.17 -0.76; Zn 66: 1.64 2.04 -1.10; O 77: -2.74 -3.77 0.05; O 141: 1.57 0.92 2.29; Ga 11: -1.48 2.56 -0.49; O 74: -3.53 -0.55 -3.30; O 87: -1.48 0.26 2.61; O 135: -4.93 0.04 -0.95; Ga 49: -2.15 -3.92 -1.68; O 144: -4.40 -1.58 1.31; Ga 56: 2.51 -0.82 -1.79; Ga 6: 0.84 2.58 1.97; O 134: -3.66 -3.63 -2.73; O 116: 0.37 -1.71 3.31; O 146: -2.61 -2.20 2.85; O 98: 0.67 2.54 -2.73; Ga 58: 0.16 -1.96 -3.60; Ga 21: -2.05 1.98 2.56; Ga 19: -5.63 -0.34 0.72; O 138: -2.55 2.75 1.02", "about_this_form": ["Its H is bonded as at charge +1, and metals nearby trap the two further electrons. Except in Ga-rich films with no In, such forms nearly always lie over their site's form at +1 in HSE06, even with the Fermi level at the conduction edge."], "atoms": [{"line": "O 1s of atom 164", "is": "the most changed O within 4 Å", "neighbours_(and_how_many_O_each_metal_has)": "Ga at 1.90 Å (4 O), Ga at 1.94 Å (4 O), Zn at 2.00 Å (4 O), Zn at 2.22 Å (4 O)", "from_the_defect_Å": 2.38, "in_the_perfect_film": "Ga at 1.90 Å (5 O), Zn at 1.96 Å (4 O), Ga at 2.01 Å (5 O), Zn at 2.10 Å (5 O)", "moved_from_there_Å": 0.38, "initial-state_shift_in_r²SCAN_eV": -0.27, "of_which_the_change_from_the_perfect_film_eV": -0.47, "shift_with_the_hole_eV": {"r²SCAN": -0.66, "LAK": -0.71, "HSE06": -0.69}}, {"line": "Ga 2p of atom 50", "is": "the nearest metal to an H on metal", "neighbours": "O at 1.89, 1.90, 1.97 and 1.99 Å; H at 1.70 Å; nearest metal Zn at 2.76 Å", "from_the_defect_Å": 1.7, "in_the_perfect_film": "O at 1.90, 1.92, 1.92, 1.93 and 1.96 Å; nearest metal Ga at 2.76 Å", "moved_from_there_Å": 0.25, "initial-state_shift_in_r²SCAN_eV": 0.07, "of_which_the_change_from_the_perfect_film_eV": 0.03, "shift_with_the_hole_eV": {"r²SCAN": -0.26, "LAK": -0.22, "HSE06": -0.24}}, {"line": "Ga 2p of atom 39", "is": "a metal with a share of the trapped electrons", "neighbours": "O at 1.88, 1.91 and 1.94 Å; nearest metal Ga at 2.76 Å", "from_the_defect_Å": 1.49, "in_the_perfect_film": "O at 1.81, 1.84, 1.85 and 1.86 Å; nearest metal Ga at 3.09 Å", "moved_from_there_Å": 0.4, "s_electrons_gained_in_r²SCAN": 0.1, "initial-state_shift_in_r²SCAN_eV": -0.45, "of_which_the_change_from_the_perfect_film_eV": -0.01, "shift_with_the_hole_eV": {"r²SCAN": -0.96, "LAK": -0.93, "HSE06": -0.98}}, {"line": "Ga 2p of atom 59", "is": "a metal with a share of the trapped electrons", "neighbours": "O at 1.90, 1.91, 1.94 and 2.24 Å; nearest metal Ga at 2.76 Å", "from_the_defect_Å": 1.72, "in_the_perfect_film": "O at 1.89, 1.90, 1.92, 1.98 and 2.01 Å; nearest metal Ga at 2.86 Å", "moved_from_there_Å": 0.33, "s_electrons_gained_in_r²SCAN": 0.07, "initial-state_shift_in_r²SCAN_eV": 0.07, "of_which_the_change_from_the_perfect_film_eV": 0.03, "shift_with_the_hole_eV": {"r²SCAN": -0.44, "LAK": -0.4, "HSE06": -0.44}}], "other_atoms_within_4_Å": {"columns": "the atom (and its neighbours), its distance from the defect in Å, its initial-state shift in r²SCAN, and the change in that from the perfect film, in eV", "rows": ["Zn 70 (4 O and 1 H, was 4 O) 1.72 0.29 -0.11", "O 155 (Ga2Zn) 2.52 0.00 -0.26", "O 166 (Ga4, was Ga3) 2.53 -0.14 -0.07", "O 104 (Ga3) 2.66 0.39 0.17", "O 119 (Ga2Zn) 2.76 -0.45 -0.02", "O 130 (Ga2Zn) 2.77 -0.71 -0.20", "O 131 (Ga3) 2.82 -0.14 0.15", "Zn 66 (4 O) 2.84 -0.17 -0.04", "O 77 (Ga2Zn) 2.93 -0.16 -0.07", "O 141 (Ga2Zn) 2.93 -0.19 -0.24", "Ga 11 (4 O) 3.00 -0.38 -0.06", "O 74 (Ga3) 3.00 -0.36 -0.26", "O 87 (Ga2Zn) 3.01 -0.31 -0.05", "O 135 (Ga3) 3.02 -0.48 -0.31", "Ga 49 (4 O) 3.08 0.11 0.08", "O 144 (Ga3) 3.09 -0.12 -0.11", "Ga 56 (5 O) 3.19 0.11 0.03", "Ga 6 (4 O) 3.36 -0.06 -0.14", "O 134 (Ga3Zn) 3.66 0.48 0.05", "O 116 (Ga2Zn2) 3.75 0.33 -0.07", "O 146 (Ga4) 3.78 0.00 -0.44", "O 98 (Ga2Zn) 3.79 -0.37 -0.01", "Ga 58 (5 O) 3.81 0.34 0.02", "Ga 21 (4 O) 3.83 -0.05 -0.03", "Ga 19 (5 O) 3.85 -0.36 -0.13", "O 138 (Ga2Zn) 3.88 -0.11 -0.07"]}, "initial-state_shifts_in_r²SCAN_of_the_cell's_101_O": {"mean_change_from_the_perfect_film_of_the_18_within_4_Å_eV": -0.13, "greatest_eV": {"here": 0.98, "at_the_same_sites_in_the_perfect_film": 0.9}, "number_over_+0.8_eV": {"here": 1, "at_the_same_sites_in_the_perfect_film": 2}}, "rough_addition_to_the_shifts_beside_the_defect_if_it_were_alone,_with_no_background_or_free_carriers,_as_a_point_charge_in_the_film's_calculated_static_permittivity_eV": -0.24, "mean_seconds_for_one_hole_on_16_vCPUs,_with_the_last_two_starting_from_r²SCAN's_orbitals": {"the start in PBEsol": 278, "r²SCAN": 339, "LAK": 334, "HSE06": 3009}, "run_times": ["r²SCAN ground state, with core levels and field gradients, in VASP, 2 runs (174 atoms): 561 to 838 s each on 16 vCPUs (AMD EPYC, Intel Xeon).", "single points with a core hole in r²SCAN, then LAK, then HSE06, in VASP, 4 runs (174 atoms): 3,499 to 4,456 s each on 16 vCPUs (AMD EPYC, Intel Xeon).", "LAK ground state, with core levels and field gradients, in VASP (174 atoms): 723 s on 16 vCPUs (Intel Xeon).", "HSE06 ground state, with core levels and field gradients, in VASP (174 atoms): 3,915 s on 16 vCPUs (Intel Xeon)."]}